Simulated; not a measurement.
{"formula": "SrS3", "space_group": "Aea2", "property": "point defect", "of": {"defect": "Sr vacancy"}, "method": {"name": "HSE06 supercell at one k-point, with the atoms held where r²SCAN+rVV10 left them after a search in PBEsol, and corrected for its size", "program": "VASP 6.6.1, with our DFT code for the band gap and the permittivities, and pydefect 0.10.1 for the correction"}, "notes": ["Charges from +2 to −2 were calculated, in a supercell of 48 atoms whose images lie 10.6 Å apart. There, at one mean-value k-point, away from Γ, VASP relaxed 13 defect structures with PBEsol, and then, with r²SCAN+rVV10, the best at each charge that the defect held. A relaxation stops, often at its first step in the second functional, once it is predicted to gain under 4 meV more in the first or 8 meV in the second, and that gain is counted. One that runs out of steps may have up to 50 meV left. The size correction (after Kumagai and Oba) uses a static permittivity of 8.0 to 15.8 by axis.", "Each charge's spin was chosen at a k-point that splits degenerate levels, and in PBEsol unless another came close there, so a higher one may be the true one.", "The remaining notes are on the crystal's structure and ground state.", "A real form can lie above another if it is made at high pressure or temperature. DFT can also misrank two forms, as r²SCAN puts rutile above anatase, and hcp Co above bcc.", "The gap in r²SCAN+rVV10 is typically 20 to 30% too narrow, by our tests."], "caution": "Some of these results are doubtful; see the notes after them.", "values": {"host_band_gap_eV": 2.02, "stable_charges": null, "transition_levels": [{"charges": "0/-2", "above_valence_band_eV": null, "below_conduction_band_eV": null}]}, "structure": {"cell": {"a": 6.825, "b": 8.121, "c": 7.088}, "sites": [["Sr", "4a", 0, 0, 0], ["S", "4a", 0, 0, 0.4635], ["S", "8b", 0.1394, 0.1673, 0.6405]], "relaxed_in": "r²SCAN+rVV10", "starting_structure": "a calculated one from the Materials Project"}, "ground_state": {"method": "r²SCAN+rVV10", "program": "our DFT code", "energy_above_hull_meV_per_atom": 22, "magnetic_order": "none"}, "notes_on_the_results": {"notes": ["VASP then ran HSE06 on two of the defect's structures and on the perfect cell, with the atoms held. Those are the states that were stable in r²SCAN or might become so, and the hybrid hasn't tested any other charge. The valence-band top is the perfect cell's highest level, moved by r²SCAN's step from its k-point to the true top, and the gap of 2.0 eV is HSE06's by our DFT code.", "As the Fermi level rises through the gap, the defect's charge seems to go from 0 to −2. (0/−2) isn't settled: at a charge of −1, its hole might trap itself in so polar a crystal, and no distortion that would trap it was calculated. The charge of 0 may not be stable at all, since the state at a charge of −1 may lie lower. No positive state was found to be stable in the gap.", "Counting from the valence-band top, the study from r²SCAN+rVV10's energies, in the same gap, has (0/−1) not settled; (−1/−2) not settled. Not all of that study's levels are settled.", "At a charge of 0, with two unpaired electrons and 50% of the atoms' spin on five S, its 9 nearest S (at first 2.98 to 3.42 Å away) move by under 0.05 Å on average. At a charge of −2, its 9 nearest S (at first 2.98 to 3.42 Å away) move by up to 0.2 Å outwards.", "At a charge of 0 a carrier has a wide orbital, which in so small a cell gains up to 0.11 eV too much by exchange with itself, so it may be bound that much less.", "These further numbers aren't settled. By HSE06's own states, at 0 and −2, (0/−2) lies 0.27 eV above the valence-band top. The energy of so spread a hole depends on the cell. At its one k-point, the perfect crystal's highest filled level lies 0.29 eV below the valence-band top, and the hole gains up to 0.11 eV by exchange with itself.", "The study in r²SCAN has these doubts, which the hybrid hasn't tested. Two or more of the vacancy's holes can bond the anions around it in many ways, and the search began from few of those. In our tests on cations' vacancies a wider one lowered some states by over 1 eV, and changed the stable charges of 25 of 38, mostly by adding a positive one low in the gap. So at the charges that hold that many holes the energy may be too high, and a stable charge or a level may be missing or wrong.", "The remaining notes are on the crystal's structure and ground state.", "Another structure of this formula, one built by analogy with a form of BaS₃, in space group P-42_1m, lies 10 meV per atom below the crystal."], "on_the_method": {"known_error": "This sort of defect wasn't checked systematically, but donors' levels deeper than 0.1 eV were 0.3 eV from measured ones on average, and anion vacancies' 0.5 eV."}}, "run_times": {"this_property": ["Our DFT code, r²SCAN single point, 2 runs (8 atoms): 5 s (60 k-points) and 8 s (192 k-points) on 4 vCPUs.", "Our DFT code, r²SCAN single point with band energies (8 atoms, 60 k-points, bands at 79 k-points): 7 s on 16 vCPUs (Intel Xeon).", "Our DFT code, r²SCAN single point with band energies (8 atoms, 60 k-points, bands at 15 k-points): 7 s on 4 vCPUs (AMD EPYC 9R45).", "Our DFT code, HSE06 single point with band energies (8 atoms, 108 k-points, bands at 2 k-points): 58 s on 16 vCPUs (AMD EPYC).", "Our DFT code, r²SCAN single point with band energies (8 atoms, 108 k-points, bands at 4 k-points): 9 s on 4 vCPUs (AMD EPYC).", "Our DFT code, r²SCAN DFPT Γ-point phonons, permittivity and Born charges with their ground state (8 atoms, 128 k-points, further k-points of its own for the field's response): 31 s on 16 vCPUs (AMD EPYC).", "Our DFT code, r²SCAN DFPT Γ-point phonons with their ground state (8 atoms, 500 k-points): 40 s on 16 vCPUs (AMD EPYC).", "pydefect, finite-size charge corrections, 14 runs: 1 to 4 s each on 4 vCPUs (AMD EPYC), summing to 28 s.", "Its runs, timed or not, include those on the perfect crystal, and the semilocal search for the defect's structures."]}}